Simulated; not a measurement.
{"formula": "Sc3TiO6", "space_group": "P-1", "property": "magnetic ground state among collinear orders", "method": {"name": "r²SCAN+U (U = 1.4 eV on Ti)", "program": "dft", "known_error": "On oxides and halides with a U in our tests, it told rightly whether a magnet has a net moment or is an antiferromagnet in 158 of 184, missed measured ordered moments by 0.3 μB on average, and gave an order to 10 of 11 that really have none."}, "notes": ["The moments are spins alone, and a site's is that within a sphere whose radius is about 0.4 of its atom's shortest bond.", "A label such as Ti1 counts that element's sites, in the structure's order.", "The crystal's structure is within 0.1 Å of space group R-3.", "A U can give moments to a compound with one d electron that really has none, as it does the metal SrVO₃, and VO₂, whose ions really pair.", "With a U, an order of the d orbitals can distort a crystal far more than it really does."], "caution": "Some of these results are doubtful; see the notes after them.", "values": {"magnetic_order": "ferromagnetic", "kind_of_order_is_decided_in_this_method": false, "net_moment_μB_per_formula_unit": 1.0, "magnetisation_T": 0.1, "site_moments_μB": {"Ti1": 0.65, "Ti2": 0.7}, "list_of_orders": [{"order": "spins opposed in none of the Ti1–Ti2 pairs at 5.15 Å, half at 5.39 Å and all of the Ti1–Ti1 pairs at 6.14 Å", "energy_meV_per_magnetic_atom": -0.2}, {"order": "spins opposed in half of the Ti1–Ti2 pairs at 5.15 Å, half at 5.39 Å and none of the Ti1–Ti1 pairs at 6.14 Å", "energy_meV_per_magnetic_atom": -0.1}, {"order": "spins opposed in all of the Ti1–Ti2 pairs at 5.15 Å, half at 5.39 Å and all of the Ti1–Ti1 pairs at 6.14 Å", "energy_meV_per_magnetic_atom": 0.0}, {"order": "parallel spins", "energy_meV_per_magnetic_atom": 0}]}, "structure": {"cell": {"a": 6.137, "b": 6.177, "c": 6.183, "alpha": 92.14, "beta": 92.21, "gamma": 91.6}, "sites": [["Sc", "2i", 0.0604, 0.5714, 0.7547], ["Sc", "2i", 0.2471, 0.9408, 0.4324], ["Sc", "2i", 0.4313, 0.2492, 0.9384], ["Ti", "1a", 0, 0, 0], ["Ti", "1h", 0.5, 0.5, 0.5], ["O", "2i", 0.0347, 0.9005, 0.684], ["O", "2i", 0.0985, 0.3133, 0.9634], ["O", "2i", 0.1914, 0.5869, 0.4256], ["O", "2i", 0.3105, 0.9667, 0.0961], ["O", "2i", 0.4081, 0.5748, 0.8143], ["O", "2i", 0.4253, 0.1859, 0.5923]], "relaxed_in": "r²SCAN+U (U = 1.4 eV on Ti)", "starting_structure": "a calculated one from the Alexandria database"}, "ground_state": {"method": "r²SCAN+U", "program": "dft", "energy_above_hull_meV_per_atom": 4}, "notes_on_the_results": {"notes": ["By their coarse meshes of k-points, the list's energies can be several meV off.", "The lowest orders that were compared lie within 1 meV per magnetic atom of each other, so in this method the crystal would order only below about 10 K, if at all, unless other pairs of spins couple more strongly.", "The crystal's relaxation began in space group R-3 with 20 atoms in the primitive cell, and didn't keep that symmetry.", "The magnetic order is undecided, since the lowest states are too close to rank with confidence. One of them has opposed spins and no net moment, and the values are for another.", "No state is clearly lower than this one, of those found from 13 collinear starts. The list's distances and energies, per Ti, are from rougher runs with fewer k-points, on the structure relaxed from parallel spins. With the full k-points, and relaxed only where that promised a gain, the best other state lies 0.1 meV per Ti lower. That is so slight that parallel spins are shown by convention. The gap depends on the order: in r²SCAN+U and on the same k-points, another state, with opposed spins and no net moment, has a gap that is 0.16 eV wider. The list leaves out further states, from +0.2 up.", "The electrons with a U may settle in several states, and this is the lowest that a search found in this cell. The orbitals with a U have less symmetry than the starting structure, and the atoms were free to follow. A run that starts from free atoms' orbitals, with high parallel spins, ends instead in a metal. Before DFT's relaxation, which may have begun from a structure that a learned potential had relaxed, that lies 36 meV per atom above the lowest state that a search of the orbitals finds."]}}